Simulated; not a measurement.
{"formula": "GaAl4Sb5", "space_group": "Imm2", "property": "point defect", "of": {"defect": "Al on Ga's site"}, "method": {"name": "HSE06 supercell at one k-point, with the atoms held where r²SCAN+rVV10 left them after a search in PBEsol, and corrected for its size", "program": "VASP 6.6.1, with our DFT code for the band gap and the permittivities, and pydefect 0.10.1 for the correction", "known_error": "This sort of defect wasn't checked systematically, but donors' levels deeper than 0.1 eV were 0.3 eV from measured ones on average, and anion vacancies' 0.5 eV."}, "notes": ["Charges from +2 to −2 were calculated, in a supercell of 50 atoms whose images lie 10.7 Å apart. There, at one mean-value k-point, away from Γ, VASP relaxed 13 defect structures with PBEsol, and then, with r²SCAN+rVV10, the best at each charge that the defect held. A relaxation stops, often at its first step in the second functional, once it is predicted to gain under 4 meV more in the first or 8 meV in the second, and that gain is counted. One that runs out of steps may have up to 50 meV left. The size correction (after Kumagai and Oba) uses a static permittivity of 12.2 to 12.3 by axis.", "An electron that might trap itself beside it wasn't sought. Only the nearest neighbours are listed, so longer bonds may be left out.", "The remaining notes are on the crystal's structure and ground state.", "The gap in r²SCAN+rVV10 is typically 20 to 30% too narrow, by our tests.", "With spin–orbit coupling a gap in r²SCAN+rVV10 is usually too narrow, so it needn't be nearer the real one than the gap without."], "structure": {"cell": {"a": 4.35, "b": 21.729, "c": 6.142}, "sites": [["Ga", "2a", 0, 0, 0], ["Al", "4d", 0, 0.1996, 0.0005], ["Al", "4d", 0, 0.4004, 0.0001], ["Sb", "2b", 0, 0.5, 0.7476], ["Sb", "4d", 0, 0.0994, 0.7503], ["Sb", "4d", 0, 0.2999, 0.7506]], "relaxed_in": "r²SCAN+rVV10", "starting_structure": "a calculated one from the Materials Project"}, "values": {"host_band_gap_eV": 1.6, "stable_charges": [0], "transition_levels": []}, "ground_state": {"method": "r²SCAN+rVV10", "program": "our DFT code", "energy_above_hull_meV_per_atom": 1, "magnetic_order": "none"}, "notes_on_the_results": {"notes": ["VASP then ran HSE06 on one of the defect's structures and on the perfect cell, with the atoms held. Those are the states that were stable in r²SCAN or might become so, and the hybrid hasn't tested any other charge. The valence-band top is the perfect cell's highest level, moved by r²SCAN's step from its k-point to the true top, and the gap of 1.6 eV is HSE06's by our DFT code. These values leave out spin–orbit coupling, which narrows the ground state's gap by 0.22 eV.", "The defect is neutral at every Fermi level, with no level found in the gap. No positive state was found to be stable in the gap. No negative state was found to be stable in the gap.", "Counting from the valence-band top, the study from r²SCAN+rVV10's energies, in the same gap, has no level in the gap.", "At a charge of 0, it has 4 Sb at 2.66 Å, where Ga had 4 Sb at 2.65 Å."]}, "run_times": {"this_property": ["Our DFT code, r²SCAN single point, 2 runs (10 atoms): 7 s (36 k-points) and 18 s (200 k-points) on 4 vCPUs (Intel Xeon).", "Our DFT code, r²SCAN single point with band energies, 4 runs (10 atoms): from 9 s (36 k-points, bands at 10 k-points) to 20 s (36 k-points, bands at 62 k-points) on 4 vCPUs, summing to 60 s.", "Our DFT code, HSE06 single point with band energies (10 atoms, 64 k-points, bands at 3 k-points): 2.0 min on 16 vCPUs (AMD EPYC).", "Our DFT code, r²SCAN DFPT Γ-point phonons, permittivity and Born charges with their ground state (10 atoms, 64 k-points, 432-point k-mesh for the density and further k-points of its own for the field's response): 2.0 min on 16 vCPUs (AMD EPYC).", "pydefect, finite-size charge corrections, 12 runs: 2 to 3 s each on 4 vCPUs (Intel Xeon), summing to 27 s.", "Its runs, timed or not, include those on the perfect crystal, and the semilocal search for the defect's structures."]}}